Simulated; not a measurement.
{"formula": "LiPt7", "space_group": "Fm-3m", "property": "orbital make-up of the electronic states", "method": {"name": "r²SCAN, with Löwdin's projections of the states", "program": "our DFT code", "known_error": "In our tests on 61 crystals, our DFT code and VASP agreed within 0.05 eV on a centre and 1 point on a share nine times in ten, but another choice of orbitals often changes a share by 10 to 60% of itself, and typically moves a centre by 0.1 eV, or by 0.3 for an early metal's d and 0.7 for a metal's p."}, "notes": ["Our DFT code projects the states on free atoms' orbitals, made orthogonal by Löwdin's method, and our own script averages over energy, so counts and shares are approximate.", "A shell's centre is the mean energy of the middle 80% of its filled states, over all its element's atoms, and its marks are the means around their 10% and 90% points. Its count includes its share of the bonds, so a formally empty shell has one too.", "Energies are from the Fermi level, and states are counted down to −12 eV. A shell may have gaps between its marks, so its centre is a mean and needn't be a level. Weight in a distant band can pull a mark far out, and the centre too.", "Densities of states are of both spins, and are converged to about 5%, except beside narrow peaks and in dips. Those at the Fermi level are averaged over about 0.1 eV, so beside a steep edge they take in its tail.", "The rest of the states lies in shells that aren't named, such as most elements' outer s, or in no orbital, as between the atoms. Most metals' empty p shells aren't projected on, so their neighbours' counts and shares take in part of that weight.", "These states are calculated without spin–orbit coupling, which would split Pt 5d."], "structure": {"cell": {"a": 7.794}, "sites": [["Li", "4a", 0, 0, 0], ["Pt", "4b", 0.5, 0.5, 0.5], ["Pt", "24d", 0, 0.25, 0.25]], "relaxed_in": "r²SCAN", "starting_structure": "a measured one from the Crystallography Open Database"}, "values": {"filled_shells": {"Pt 5d": {"electrons_per_atom": 8.9, "centre_eV": -3.47, "lower_mark_eV": -6.1, "upper_mark_eV": -0.9}}, "states_at_the_fermi_level_per_eV_per_atom": 1.09, "mean_states_per_eV_per_atom_in_ranges_from_the_fermi_level": {"−1.5 to 0 eV": 0.99, "−0.3 to 0 eV": 0.99, "0 to 0.3 eV": 1.07, "0 to 1.5 eV": 0.5}, "shares_at_the_fermi_level_percent": {"Pt 5d": 94, "the rest": 6}, "states_at_the_fermi_level_per_eV_per_atom_of_its_element": {"Pt 5d": 1.18}}, "ground_state": {"method": "r²SCAN", "program": "our DFT code", "energy_above_hull_meV_per_atom": 0, "magnetic_order": "none"}, "notes_on_the_results": {"notes": ["Within 1.5 eV of the Fermi level the density of states, per eV and atom and averaged over about 0.1 eV, is highest (1.24) at the lower end of that range. Within 1.5 eV of the Fermi level it is lowest (0.26) at +1.00 eV."]}, "run_times": {"this_property": ["Our DFT code, r²SCAN single point with density of states (8 atoms, 8×8×8 k-mesh, 15×15×15 k-mesh for the density of states): 21 s on 4 vCPUs (AMD EPYC)."]}}